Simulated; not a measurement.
{"formula": "Rb2Cd2InCl7", "space_group": "I4/mmm", "property": "electric field gradients and quadrupole couplings", "method": {"name": "r²SCAN+rVV10", "program": "dft", "known_error": "In our tests on 74 crystals, 83 quadrupole couplings of various elements lay typically 10% from the measured ones, and within 25% four times in five, though small ones can be far off."}, "notes": ["The gradients are for atoms at rest. Vzz is the tensor's principal value of largest size. A coupling is the size of eQVzz/h, for the isotope's tabulated quadrupole moment Q (Stone, IAEA, INDC(NDS)-0833, 2021). A site's number counts its element's sites in the structure's order.", "Spin–orbit coupling is left out, which can move the gradients at and beside In. In our tests it moved some heavy elements' by next to nothing, and Bi's in Bi₂Se₃ by over half.", "The remaining notes are on the crystal's structure and ground state.", "The gap of a halide in r²SCAN+rVV10 is typically 25 to 35% too narrow, by our tests."], "structure": {"cell": {"a": 5.165, "c": 26.176}, "sites": [["Rb", "4e", 0, 0, 0.1794], ["Cd", "4e", 0, 0, 0.4], ["In", "2a", 0, 0, 0], ["Cl", "2b", 0, 0, 0.5], ["Cl", "4e", 0, 0, 0.3023], ["Cl", "8g", 0, 0.5, 0.094]], "relaxed_in": "r²SCAN+rVV10", "starting_structure": "a calculated one from the Alexandria database"}, "values": {"sites": {"Rb": {"Vzz_1e21_V_per_m2": -1.86, "asymmetry": 0.0, "isotope": "87Rb", "quadrupole_coupling_size_MHz": 6.01, "highest_NQR_line_MHz": 3.0}, "Cd": {"Vzz_1e21_V_per_m2": -2.51, "asymmetry": 0.0}, "In": {"Vzz_1e21_V_per_m2": 0.177, "asymmetry": 0.0, "isotope": "115In", "quadrupole_coupling_size_MHz": 3.3, "highest_NQR_line_MHz": 0.549}, "Cl1": {"Vzz_1e21_V_per_m2": 10.6, "asymmetry": 0.0, "Vzz_axis": "along c (towards a neighbouring Cd)", "isotope": "35Cl", "quadrupole_coupling_size_MHz": 21.0, "highest_NQR_line_MHz": 10.5}, "Cl2": {"Vzz_1e21_V_per_m2": 7.39, "asymmetry": 0.0, "Vzz_axis": "along c (towards a neighbouring Cd)", "isotope": "35Cl", "quadrupole_coupling_size_MHz": 14.6, "highest_NQR_line_MHz": 7.3}, "Cl3": {"Vzz_1e21_V_per_m2": 10.3, "asymmetry": 0.1, "Vzz_axis": "at right angles to c (towards a neighbouring Cd)", "isotope": "35Cl", "quadrupole_coupling_size_MHz": 20.4, "highest_NQR_line_MHz": 10.2}}}, "ground_state": {"method": "r²SCAN+rVV10", "program": "dft", "energy_above_hull_meV_per_atom": 46, "magnetic_order": "none"}, "notes_on_the_results": {"notes": ["By Löwdin's projections, Cl1's p orbital along the axis of Vzz holds 1.81 electrons, and the two across it 1.91 each on average; Cl2's p orbital along the axis of Vzz holds 1.84 electrons, and the two across it 1.95 each on average; Cl3's p orbital along the axis of Vzz holds 1.82 electrons, and the two across it 1.93 each on average. These counts move charge from anions to cations, so they compare only between sites with like neighbours, and to about 0.03 electron. In our tests an imbalance of under 0.2 electron followed the gradient poorly."]}, "run_times": {"this_property": ["r²SCAN+rVV10 single point with electric field gradients (12 atoms, 100 k-points): 28 s on 4 vCPUs (Intel Xeon).", "r²SCAN+rVV10 single point (12 atoms, 100 k-points): 36 s on 4 vCPUs (Intel Xeon).", "Together these used 4.3 vCPU-minutes."]}}